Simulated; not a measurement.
{"material": "Mg₂Y on AlN(000-1)", "family": "contacts to nitride semiconductors", "design": {"semiconductor": "AlN", "face": "(000-1)", "contact": "Mg2Y"}, "name": "Mg₂Y on AlN(000-1)", "semiconductor": "AlN", "semiconductor_face": "(000-1)", "contact": "Mg2Y", "contact_structure": "relaxed from COD 1538856", "contact_space_group": "P6_3/mmc", "spin": "none, so any magnetic order is left out", "terminating_element": null, "segregated_element": null, "method": "Periodic cells of alternating semiconductor and contact, each with two interfaces and its own orientation of the contact, which takes the strain. The learned potential PET-MAD chose each cell's endings and arrangement. Our DFT code then relaxed all but the semiconductor's middle in r²SCAN (PAW, 480 eV). A barrier joins r²SCAN's Fermi level to the bulk's HSE06 band edges through the electrostatic potential in that middle, with spin–orbit coupling in the valence edge. It is the named face's, and the interface energy is the mean of that face's and the opposite one's. The interface energy is against the bulk semiconductor and the strained contact, whose strain energy is the learned potential's, at the chemical potentials given, which are in the middle of any range that is left free, and against the pure element for any added atoms. That with no reservoir has each cell at the potentials that favour it least, of those that the two crystals allow. A relaxation has settled once its forces are under 0.12 eV/Å and the next step promises under 0.03 eV, or once they are under 0.35 eV/Å and two steps have gained under 0.03 eV.", "check_against_measurements": {"summary": "This method failed its comparison with measurements on such contacts. Against published electron barriers of 13 contacts on GaN and AlN, it was 1.16 eV off (root mean square), though studies of n-type and p-type layers differ by more than that among themselves. Within one study, the difference between two contacts was 1.00 eV off, which is worse than the 0.42 eV of predicting none. AlGaN₂, BN, most compounds and interface energies are unchecked. That comparison came before the search was made to favour stoichiometric faces, and a rerun of most of its cases was still worse than predicting none. The calculated gaps of GaN and AlN are 3.15 and 5.61 eV, against a measured 3.43 (Liu et al., MRS Proceedings) and 6.02 (Physical Review B 82, 075208, 2010). So these values are this method's, and aren't known to be a real contact's.", "properties": {}}, "notes": ["with one cell, the barrier is that of the arrangement found, and another search could give a different one", "on this polar face the barrier is rough, as the potential's slope in the semiconductor's middle is followed in a straight line to the face", "every interface is clean and at 0 K; the search lets the outer 3 to 4 Å of each crystal mix, which for a reactive metal can take up most or all of the contact, as that may be only 11 Å thick", "the search is short and can miss the lowest arrangement, and the barriers have no image lowering or band bending", "the k-mesh is shifted to leave out the zone's centre, so states at a band's very edge aren't sampled; a negative barrier means that the Fermi level lies in the band, and its size is rough", "VASP supplied the band edges' small steps from the k-mesh to the true extrema, and the spin–orbit shift", "in choosing the cells, any more or less N than a stoichiometric face has was priced at whichever end of the semiconductor's range of chemical potentials favours it least", "the search could add or remove outer atoms, so the element that meets the contact needn't be the one that usually ends this face"], "electron_barrier_eV": 2.02, "hole_barrier_eV": 3.59, "hse06_band_gap_eV": 5.61, "interface_energy_J_per_m2": 1.16, "interface_energy_with_no_reservoir_J_per_m2": 1.17, "values_are": "means over the cells", "cells_without_a_result": 0, "barrier_standard_error_eV": 0.27, "barrier_standard_error_is": "from the 0.27 eV by which such a contact's cells usually scatter", "chemical_potentials_against_the_elements_eV": {"Al": -1.63, "N": -1.63, "Mg": -0.09, "Y": -0.18}, "cells": [{"contact_face": "(0001)", "contact_strains_percent": [2.6, 2.6], "area_angstrom2": 33.4, "formula": "Al36Mg16N36Y8", "electron_barrier_eV": 2.02, "hole_barrier_eV": 3.59, "interface_energy_J_per_m2": 1.16, "rough_electron_barrier_at_the_opposite_face_eV": 2.49, "k_mesh": [6, 6, 1], "largest_force_eV_per_angstrom": 0.07, "relaxation_settled": true, "thickest_mixed_layer_angstrom": 0.0, "contact_atoms": 24, "contact_atoms_over_3.6_angstrom_from_the_semiconductors": 18, "structure_from_the_learned_potential": {"lattice_angstrom": [[6.212, 0.0, 0.0], [3.106, 5.38, 0.0], [-0.017, -1.796, 41.558]], "species": ["Y", "Mg", "Y", "Mg", "Mg", "Mg", "Al", "Al", "Al", "Al", "N", "N", "N", "N", "Al", "Al", "Al", "Al", "N", "N", "N", "N", "Al", "Al", "Al", "Al", "N", "N", "N", "N", "Al", "Al", "Al", "Al", "N", "N", "N", "N", "Al", "Al", "Al", "Al", "N", "N", "N", "N", "Al", "Al", "Al", "Al", "N", "N", "N", "N", "Al", "Al", "Al", "Al", "N", "N", "N", "N", "Al", "Al", "Al", "Al", "N", "N", "N", "N", "Al", "Al", "Al", "Al", "N", "N", "N", "N", "Y", "Mg", "Y", "Mg", "Mg", "Mg", "Y", "Mg", "Y", "Mg", "Mg", "Mg", "Y", "Mg", "Y", "Mg", "Mg", "Mg"], "cartesian_positions_angstrom": [[7.771, 4.478, -15.47], [4.665, 2.689, -14.886], [1.559, 0.889, -13.675], [3.094, 3.594, -12.566], [4.665, 0.87, -12.57], [6.24, 3.594, -12.565], [1.555, 2.655, -10.283], [3.08, 0.016, -10.282], [0.029, 0.016, -10.281], [4.66, 2.689, -10.195], [6.224, 3.591, -9.676], [4.66, 0.884, -9.673], [3.096, 3.592, -9.676], [1.554, 0.895, -9.635], [6.219, 3.59, -7.739], [4.659, 0.889, -7.738], [3.1, 3.59, -7.739], [1.554, 0.896, -7.724], [4.66, 2.69, -7.193], [9.317, 5.378, -7.175], [7.765, 2.691, -7.175], [6.214, 5.378, -7.175], [0.0, -0.001, -5.258], [7.766, 2.69, -5.258], [6.213, 5.379, -5.258], [4.66, 2.69, -5.265], [4.659, 0.897, -4.692], [6.211, 3.585, -4.692], [1.553, 0.896, -4.692], [3.107, 3.585, -4.692], [4.659, 0.897, -2.781], [6.212, 3.586, -2.781], [1.553, 0.897, -2.781], [3.106, 3.586, -2.781], [0.0, 0.0, -2.193], [7.765, 2.69, -2.193], [6.212, 5.38, -2.193], [4.659, 2.69, -2.193], [0.0, 0.0, -0.294], [7.765, 2.69, -0.294], [6.212, 5.38, -0.294], [4.659, 2.69, -0.294], [4.659, 0.897, 0.294], [6.212, 3.586, 0.294], [1.553, 0.897, 0.294], [3.106, 3.586, 0.294], [4.659, 0.897, 2.193], [6.212, 3.586, 2.193], [1.553, 0.897, 2.193], [3.106, 3.586, 2.193], [0.0, 0.0, 2.781], [7.765, 2.69, 2.781], [6.212, 5.38, 2.781], [4.659, 2.69, 2.781], [0.0, 0.0, 4.67], [7.766, 2.69, 4.669], [6.213, 5.38, 4.67], [4.66, 2.689, 4.67], [4.659, 0.896, 5.286], [6.213, 3.586, 5.283], [1.553, 0.897, 5.283], [3.105, 3.586, 5.283], [6.208, 3.588, 7.162], [3.109, 3.589, 7.162], [1.553, 0.893, 7.162], [4.658, 0.897, 7.167], [1.553, 2.69, 7.79], [4.659, 2.695, 7.785], [3.11, 5.377, 7.785], [6.207, 5.377, 7.786], [1.555, 2.69, 9.655], [4.661, 2.65, 9.656], [6.177, 0.021, 9.657], [3.142, 0.02, 9.658], [4.658, 0.897, 10.249], [3.113, 3.591, 10.391], [1.552, 0.889, 10.392], [6.206, 3.589, 10.393], [4.655, 4.481, 11.953], [4.653, 0.897, 12.315], [7.756, 2.689, 12.531], [4.644, 2.708, 14.699], [3.12, 5.363, 14.7], [6.182, 5.358, 14.701], [7.752, 2.685, 16.417], [4.649, 0.892, 17.091], [4.649, 4.477, 17.722], [7.758, 4.431, 19.504], [6.242, 1.809, 19.505], [3.057, 1.811, 19.506], [4.65, 4.473, 21.34], [4.651, 0.889, 21.939], [7.754, 2.682, 22.535], [4.649, 2.745, 24.362], [6.146, 5.339, 24.364], [3.149, 5.341, 24.362]]}, "structure_relaxed_in_r2scan": {"lattice_angstrom": [[6.212, 0.0, 0.0], [3.106, 5.38, 0.0], [-0.008, -1.795, 41.699]], "species": ["Y", "Mg", "Y", "Mg", "Mg", "Mg", "Al", "Al", "Al", "Al", "N", "N", "N", "N", "Al", "Al", "Al", "Al", "N", "N", "N", "N", "Al", "Al", "Al", "Al", "N", "N", "N", "N", "Al", "Al", "Al", "Al", "N", "N", "N", "N", "Al", "Al", "Al", "Al", "N", "N", "N", "N", "Al", "Al", "Al", "Al", "N", "N", "N", "N", "Al", "Al", "Al", "Al", "N", "N", "N", "N", "Al", "Al", "Al", "Al", "N", "N", "N", "N", "Al", "Al", "Al", "Al", "N", "N", "N", "N", "Y", "Mg", "Y", "Mg", "Mg", "Mg", "Y", "Mg", "Y", "Mg", "Mg", "Mg", "Y", "Mg", "Y", "Mg", "Mg", "Mg"], "cartesian_positions_angstrom": [[7.77, 4.483, -15.582], [4.659, 2.689, -14.968], [1.556, 0.895, -13.77], [3.089, 3.598, -12.636], [4.662, 0.872, -12.638], [6.234, 3.596, -12.635], [1.553, 2.658, -10.307], [3.079, 0.015, -10.308], [0.026, 0.015, -10.305], [4.659, 2.689, -10.25], [6.219, 3.59, -9.676], [4.659, 0.888, -9.675], [3.1, 3.589, -9.676], [1.553, 0.896, -9.642], [6.218, 3.589, -7.767], [4.659, 0.89, -7.767], [3.101, 3.589, -7.767], [1.554, 0.896, -7.753], [4.66, 2.69, -7.182], [9.317, 5.378, -7.166], [7.766, 2.691, -7.166], [6.214, 5.378, -7.166], [-0.0, -0.001, -5.27], [7.765, 2.691, -5.269], [6.213, 5.379, -5.269], [4.659, 2.69, -5.277], [4.659, 0.898, -4.679], [6.211, 3.586, -4.679], [1.553, 0.896, -4.679], [3.107, 3.586, -4.679], [4.659, 0.897, -2.781], [6.212, 3.586, -2.781], [1.553, 0.897, -2.781], [3.106, 3.586, -2.781], [0.0, 0.0, -2.193], [7.765, 2.69, -2.193], [6.212, 5.38, -2.193], [4.659, 2.69, -2.193], [0.0, 0.0, -0.294], [7.765, 2.69, -0.294], [6.212, 5.38, -0.294], [4.659, 2.69, -0.294], [4.659, 0.897, 0.294], [6.212, 3.586, 0.294], [1.553, 0.897, 0.294], [3.106, 3.586, 0.294], [4.659, 0.897, 2.193], [6.212, 3.586, 2.193], [1.553, 0.897, 2.193], [3.106, 3.586, 2.193], [0.0, 0.0, 2.781], [7.765, 2.69, 2.781], [6.212, 5.38, 2.781], [4.659, 2.69, 2.781], [-0.001, 0.001, 4.681], [7.765, 2.69, 4.677], [6.213, 5.38, 4.681], [4.659, 2.689, 4.681], [4.659, 0.897, 5.278], [6.213, 3.586, 5.271], [1.553, 0.898, 5.272], [3.105, 3.586, 5.271], [6.21, 3.588, 7.17], [3.109, 3.588, 7.17], [1.553, 0.894, 7.17], [4.659, 0.897, 7.181], [1.553, 2.69, 7.765], [4.659, 2.697, 7.758], [3.112, 5.376, 7.758], [6.206, 5.376, 7.758], [1.554, 2.69, 9.656], [4.66, 2.654, 9.658], [6.182, 0.019, 9.658], [3.136, 0.018, 9.659], [4.659, 0.897, 10.199], [3.111, 3.59, 10.336], [1.554, 0.891, 10.334], [6.207, 3.59, 10.335], [4.652, 4.479, 11.981], [4.659, 0.899, 12.287], [7.75, 2.684, 12.578], [4.649, 2.713, 14.7], [3.121, 5.362, 14.7], [6.182, 5.363, 14.698], [7.766, 2.692, 16.408], [4.647, 0.89, 17.094], [4.648, 4.478, 17.734], [7.76, 4.426, 19.5], [6.248, 1.814, 19.502], [3.054, 1.816, 19.501], [4.641, 4.471, 21.35], [4.645, 0.888, 21.93], [7.758, 2.686, 22.534], [4.649, 2.741, 24.375], [6.15, 5.343, 24.379], [3.146, 5.344, 24.376]]}}], "run_times": ["structure search with the learned potential PET-MAD (96 atoms): 507 s on 16 vCPUs (AMD EPYC).", "r²SCAN relaxation in our DFT code (96 atoms): 109 s on 16 vCPUs (AMD EPYC).", "r²SCAN single point in our DFT code (96 atoms): 233 s on 16 vCPUs (AMD EPYC)."]}